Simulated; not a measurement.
{"formula": "LaY2ScAs4", "space_group": "P2/m", "property": "relaxed structure and formation energy", "method": {"name": "r²SCAN+rVV10", "program": "dft"}, "notes": ["A learned potential took the relaxation's first steps, and DFT finished it. No distortion of lower symmetry was looked for, except any that an order of spins or orbitals brings, so the crystal may be unstable against one.", "The hull is built from a list of measured and predicted phases of these elements, in the same method. Most of those were relaxed by a learned potential and then loosely by DFT, which in a few left the potential's cell as it was.", "In our tests the cohesive energies of 22 transition metals missed by 0.4 eV per atom on average, and a compound carries its elements' errors in proportion.", "The states at the Fermi level are averaged over about 0.1 eV.", "A label such as Y1 counts that element's sites, in the structure's order.", "Our list of phases has no other structure of this formula, so none was compared."], "values": {"formation_energy_eV_per_atom": -1.715, "energy_above_hull_meV_per_atom": 62, "cohesive_energy_eV_per_atom": 5.39, "band_gap_eV": 0.0, "states_at_fermi_level_per_eV_per_atom": 0.08, "unenhanced_sommerfeld_coefficient_mJ_per_K2_per_mol_of_atoms": 0.19, "density_g_per_cm3": 5.55, "volume_Å3_per_atom": 24.75, "magnetic_order": "none", "dimensions_of_bonding": 3, "is_polar": false, "nearest_neighbours_Å": {"Sc–As": 2.86, "Y–As": 2.86, "La–As": 2.96}, "neighbours": {"La": "6 As (2 at 2.96 and 4 at 2.97 Å) [LaAs₆ octahedron]", "Y1": "6 As at 2.97 Å [YAs₆ octahedron]", "Y2": "6 As at 2.86 Å [YAs₆ octahedron]", "Sc": "6 As at 2.86 Å [ScAs₆ octahedron]", "As1": "3 Y (1 at 2.86 and 2 at 2.97 Å), 2 Sc at 2.86 Å and 1 La at 2.96 Å", "As2": "1 Sc at 2.86 Å, 3 Y (2 at 2.86 and 1 at 2.97 Å) and 2 La at 2.97 Å"}, "lowest_mixture_of_other_formulas": [{"formula": "YAs", "space_group": "Fm-3m", "share_of_atoms": 0.5, "formation_energy_eV_per_atom": -1.831, "structure_is_from": "the Materials Project"}, {"formula": "LaAs", "space_group": "Fm-3m", "share_of_atoms": 0.25, "formation_energy_eV_per_atom": -1.834, "structure_is_from": "the Materials Project"}, {"formula": "ScAs", "space_group": "Fm-3m", "share_of_atoms": 0.25, "formation_energy_eV_per_atom": -1.612, "structure_is_from": "the Materials Project"}], "energy_above_that_mixture_meV_per_atom": 62}, "structure": {"cell": {"a": 7.129, "b": 4.124, "c": 7.14, "beta": 109.41}, "sites": [["La", "1a", 0, 0, 0], ["Y", "1f", 0, 0.5, 0.5], ["Y", "1g", 0.5, 0, 0.5], ["Sc", "1e", 0.5, 0.5, 0], ["As", "2m", 0.2638, 0, 0.7549], ["As", "2n", 0.2641, 0.5, 0.2546]], "relaxed_in": "r²SCAN+rVV10", "before_relaxation": {"source": "a calculated one from the Alexandria database", "space_group": "P2/m", "cell": {"a": 7.152, "b": 4.143, "c": 7.169, "beta": 109.4}, "sites": [["La", "1a", 0, 0, 0], ["Y", "1f", 0, 0.5, 0.5], ["Y", "1g", 0.5, 0, 0.5], ["Sc", "1e", 0.5, 0.5, 0], ["As", "2m", 0.2639, 0, 0.7555], ["As", "2n", 0.2637, 0.5, 0.2539]]}}, "notes_on_the_results": {"notes": ["Through its 6 As, La shares edges with 2 La, 6 Y and 4 Sc, and corners with 6 Y. Through its 6 As, Y1 shares edges with 4 La, 6 Y and 2 Sc, and corners with 6 Sc. Through its 6 As, Y2 shares edges with 2 La, 6 Y and 4 Sc, and corners with 6 La. Through its 6 As, Sc shares edges with 4 La, 6 Y and 2 Sc, and corners with 6 Y.", "The formation energy is relative to double hcp La, hcp Y (ferromagnetic in r²SCAN+rVV10, unlike the real metal; the moments lower that metal by about 40 meV per Y atom), hcp Sc (ferromagnetic in r²SCAN+rVV10, unlike the real metal; the moments lower that metal by about 40 meV per Sc atom) and grey As.", "No lower state came from starting with parallel spins.", "It has no gap, as the valence and conduction bands overlap, by at least 0.49 eV."], "on_the_method": {"known_error": "On compounds with a large volume per atom in our tests, it missed measured formation enthalpies by 0.06 eV per atom and volumes by 1.7% on average. Its competing phases and elements may have used any of our builds. Put on one zero, their energies agreed within 0.13 meV per atom in nine of ten, but about one magnetic run in fifty ended in another state."}}, "run_times": {"relaxation_and_ground_state": ["The learned potential PET-MAD, first guess at the structure, which DFT may not use (8 atoms): 10 s on 4 vCPUs (AMD EPYC).", "r²SCAN+rVV10 single point, 2 runs (8 atoms): 12 s (168 k-points, light settings) and 17 s (54 k-points, spin-polarised) on 4 vCPUs (AMD EPYC).", "r²SCAN+rVV10 single point, 3 runs (8 atoms): from 7 s (168 k-points, spin-polarised, light settings) to 10 s (420 k-points) on 16 vCPUs (AMD EPYC), summing to 25 s.", "r²SCAN+rVV10 relaxation (8 atoms, 210 k-points, 4 steps): 10 s on 16 vCPUs (AMD EPYC).", "r²SCAN+rVV10 single point with band energies, 3 runs (8 atoms, 240 k-points): from 9 s (bands at 40 k-points) to 28 s (bands at 1,061 k-points) on 16 vCPUs (AMD EPYC), summing to 49 s.", "Together these used 25 vCPU-minutes."]}}